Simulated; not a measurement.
{"series": "Capture at the levels of Ge_Si–H_i in β-Si₃N₄", "what_changes": "the charge", "about": "These values are gathered from the members' own records, and the series may have further members that aren't given here. A pair of members is compared in the methods that have both. The methods disagree on it if two put it in opposite orders, each by more than any stated margin, and it's otherwise too close to tell if one is within that margin. Signs are counted likewise. A percentage is null where the mean size is within the margin. Agreement between methods doesn't show that they're right.", "quantities": [{"quantity": "the level above the valence band, in eV", "methods_and_checks": ["DFT, in supercells of 120 to 224 sites, with the screened hybrid HSE06, r²SCAN with 1/ε∞ of exact exchange (DD-r²SCAN), the middle-range hybrid HISS and plain r²SCAN. Each has its own band edges and its own curves, along the line between the two charges' minima. A small v is a vacancy. HSE06's levels passed their lab check, missing 55 measured ones, mostly in Si, Ge and GaN, by 0.13 eV on average (10% of the gap), while HISS's and r²SCAN's failed it. HSE06's differences within a host missed by 0.14 eV, nearly their own mean size, its only three in oxides were about 0.4 eV too shallow, and no gate oxide or silicon nitride was checked."], "members": [{"member": "(+1/0)", "note": "0 is never the stable charge. Its own record has further notes. In Ge_Si–H_i(0), Ge has left its site.", "HSE06": 3.7, "DD-r²SCAN": 4.21, "HISS": 4.31, "r²SCAN": 2.9}, {"member": "(0/-1)", "note": "0 is never the stable charge. Its own record has further notes. In Ge_Si–H_i(0), Ge has left its site. In Ge_Si–H_i(-1), Ge has left its site.", "HSE06": 2.34, "DD-r²SCAN": 2.99, "HISS": 2.94, "r²SCAN": 1.72}], "agreement": {"margin": 0.03, "all methods": {"on_each_member's_sign": {"agree": 2, "disagree": 0}, "on_each_pair's_order": {"disagree": 0}}, "DD-r²SCAN against HSE06": {"on_each_member's_sign": {"agree": 2, "disagree": 0}, "on_each_pair's_order": {"disagree": 0}, "mean_difference": 0.58, "mean_absolute_difference_as_percent_of_the_mean_size": 19.2, "mean_absolute_difference_in_changes_between_members_as_percent_of_their_mean_size": 10.3}, "HISS against HSE06": {"on_each_member's_sign": {"agree": 2, "disagree": 0}, "on_each_pair's_order": {"disagree": 0}, "mean_difference": 0.605, "mean_absolute_difference_as_percent_of_the_mean_size": 20.0, "mean_absolute_difference_in_changes_between_members_as_percent_of_their_mean_size": 0.7}, "r²SCAN against HSE06": {"on_each_member's_sign": {"agree": 2, "disagree": 0}, "on_each_pair's_order": {"disagree": 0}, "mean_difference": -0.71, "mean_absolute_difference_as_percent_of_the_mean_size": 23.5, "mean_absolute_difference_in_changes_between_members_as_percent_of_their_mean_size": 13.2}}}, {"quantity": "the mean of the two charges' relaxation energies, in eV", "methods_and_checks": ["DFT, in supercells of 120 to 224 sites, with the screened hybrid HSE06, r²SCAN with 1/ε∞ of exact exchange (DD-r²SCAN), the middle-range hybrid HISS and plain r²SCAN. Each has its own band edges and its own curves, along the line between the two charges' minima. A small v is a vacancy. These missed their lab check: 20 in HSE06, mostly in GaN, were too large by 0.17 eV on average (53% of their mean), as an offset and not a factor, though changes within a host were good to 28%."], "members": [{"member": "(+1/0)", "note": "0 is never the stable charge. Its own record has further notes. In Ge_Si–H_i(0), Ge has left its site. HSE06's, DD-r²SCAN's, HISS's and r²SCAN's rest on an extended curve.", "HSE06": 3.24, "DD-r²SCAN": 3.4, "HISS": 3.26}, {"member": "(0/-1)", "note": "0 is never the stable charge. Its own record has further notes. In Ge_Si–H_i(0), Ge has left its site. In Ge_Si–H_i(-1), Ge has left its site.", "DD-r²SCAN": 1.15, "HISS": 1.21, "r²SCAN": 1.03}]}, {"quantity": "the classical barrier to capturing an electron, in eV, where the level is in the gap and the curves give one under 2.5", "methods_and_checks": ["DFT, in supercells of 120 to 224 sites, with the screened hybrid HSE06, r²SCAN with 1/ε∞ of exact exchange (DD-r²SCAN), the middle-range hybrid HISS and plain r²SCAN. Each has its own band edges and its own curves, along the line between the two charges' minima. A small v is a vacancy. These missed their lab check: half of 16 in HSE06 were 0.12 to 2.3 eV where the measured activation energy is under 0.09, so a high one doesn't show that the real capture is slow."], "members": [{"member": "(+1/0)", "note": "0 is never the stable charge. Its own record has further notes. In Ge_Si–H_i(0), Ge has left its site. HSE06's and r²SCAN's rest on an extended curve."}, {"member": "(0/-1)", "note": "0 is never the stable charge. Its own record has further notes. In Ge_Si–H_i(0), Ge has left its site. In Ge_Si–H_i(-1), Ge has left its site."}]}, {"quantity": "the classical barrier to capturing a hole, in eV, where the level is in the gap and the curves give one under 2.5", "methods_and_checks": ["DFT, in supercells of 120 to 224 sites, with the screened hybrid HSE06, r²SCAN with 1/ε∞ of exact exchange (DD-r²SCAN), the middle-range hybrid HISS and plain r²SCAN. Each has its own band edges and its own curves, along the line between the two charges' minima. A small v is a vacancy. These missed their lab check: half of 16 in HSE06 were 0.12 to 2.3 eV where the measured activation energy is under 0.09, so a high one doesn't show that the real capture is slow."], "members": [{"member": "(+1/0)", "note": "0 is never the stable charge. Its own record has further notes. In Ge_Si–H_i(0), Ge has left its site.", "r²SCAN": 0.01}, {"member": "(0/-1)", "note": "0 is never the stable charge. Its own record has further notes. In Ge_Si–H_i(0), Ge has left its site. In Ge_Si–H_i(-1), Ge has left its site. DD-r²SCAN's rests on an extended curve."}]}]}